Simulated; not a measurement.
{"material": "rutile TiO₂ with 2 Al for Ti and 1 O vacancy in 8 formula units, in the lowest arrangement found, as a (001) film at 0% biaxial strain", "wanted": "its permittivity, soft modes and gap, as a capacitor's dielectric", "series": ["rutile TiO₂ with 2 Al for Ti and 1 O vacancy in 8 formula units, in the lowest arrangement found, as a (hkl) film at 0% biaxial strain: the film's plane changes", "rutile TiO₂ with n times 2 Al for Ti and 1 O vacancy, in the lowest arrangement found, as a (001) film at 0% biaxial strain: the share changes", "rutile TiO₂ with 2 Al for Ti and 1 O vacancy in 8 formula units, in the lowest arrangement found, as a (001) film under biaxial strain: the strain changes", "rutile TiO₂ with 2 M for Ti and 1 O vacancy in 8 formula units, in the lowest arrangement found, as a (001) film at 0% biaxial strain: M changes"], "method": "Plane-wave PAW DFT in VASP 6.6.1 (a patched build, r10), at 0 K and without spin, in a neutral periodic cell, Ti₆Al₂O₁₅. It has a cutoff of 600 eV, mostly the GW potentials, a correction for Pulay stress, and 16 k-points, moved a quarter of a step off Γ. The learned potential PET-MAD relaxed all 16 distinct arrangements of the added and missing atoms, and the film keeps the stress-free cell's. It then searched for distortions from 33 shaken starts, and PBEsol relaxed its lowest 2 minima and went on from the lowest. The arrangements had two searches, of which the second and longer favoured symmetric ones, and replaced the first only if PBEsol put it 3 meV per formula unit lower. As the cell repeats, its added Al atoms form endless sheets of sites under 4.7 Å apart. Each functional relaxed the atoms and the lattice itself, and went on downhill wherever a vibration at Γ was unstable, alone or with a strain, whose stiffness was taken from the learned potential. So only distortions with this cell's period were tried. The film is a bulk cell with no surfaces, which can stretch and shear out of its plane. Its strain is counted from the stress-free cell's lattice in the same functional, with the shear that its dopants' order gives it, and is positive in tension. Force constants are by central differences: along all 66 directions in PBEsol, and along the soft and polar ones (9 in r²SCAN+rVV10 and 9 in the LDA) in the others, with PBEsol's between the rest. Optical permittivities and Born charges are by perturbation theory, which VASP doesn't have for meta-GGAs. So each permittivity that is labelled r²SCAN+rVV10 has that functional's structure and forces, but PBEsol's optical part and Born charges on that structure. For fields of 1 MV/cm, the atoms are relaxed at fixed strain under the field's forces on their zero-field Born charges, with the symmetry that the field leaves. Gaps are on a finer mesh through Γ. A hybrid's is for the r²SCAN+rVV10 structure, as PBEsol's gap there plus the hybrid's change from it on a coarse mesh. The dielectric-dependent hybrid is PBE0 with its share of exact exchange set to 1 over PBEsol's mean optical permittivity there.", "definitions": "Permittivities are relative and at fixed strain, for one domain with classical ions at 0 K, and have no part from moving walls, hopping defects or carriers. a, b and c are the conventional axes of the ideal rutile structure, as this cell deforms them. Where it shears them, values along a, b and c are along the three perpendicular directions that lie nearest to them. A mean is a third of the trace. A numerical range is for every force constant being 0.1 eV/Å² stiffer or softer, and a permittivity is given as over a value where a direction that carries a dipole is too flat to resolve. The permittivity between two fields is the change in electric displacement over the change in field, each applied to the relaxed cell. An axis's soft mode is the lowest transverse vibration that gives at least a tenth of the ions' permittivity along it, or else the one that gives most. Where several give about a tenth, a slight change in the forces can change which that is. Even with no strain, a film's plane can split equal vibrations, and so their share. A negative frequency is an imaginary one. A polar distortion is one that allows a polarisation which the ions on their ideal sites wouldn't, and may be only a dopant's off-centring. Shifts are from the nearest ideal sites, less the anions' mean shift. Their polarisation has no part from the electrons, and includes that of the atoms that move around a dopant or vacancy, which isn't ferroelectricity. Space groups hold within 0.012 Å, and coordinations are Hoppe's effective ones. A cell's framework is the bonds of the cations on Ti's sites, up to 1.3 times each one's mean length. The cell counts as its phase while it keeps most of the ideal framework's bonds, gains few others, and keeps roughly its shape, so it may be tilted, distorted, or rebuilt around a dopant.", "known_errors": ["Against measurements, where the first method is judged by marks that were set beforehand. In these checks alone, a cell with any polar distortion counts as having a 1/ε of 0, since none of the measured crystals is ferroelectric.", "1/ε of rutile, anatase, SnO₂ and GeO₂ at room temperature, in r²SCAN+rVV10, PBEsol and the LDA: 7 values are off by a mean 27%, 31% and 21%, or with signs −23%, −31% and −19% (mark 20%). That misses.", "1/ε of rutile, titanates and BaZrO₃ under 50 K, in r²SCAN+rVV10, PBEsol and the LDA: 6 values are off by a mean 32%, 49% and 31%, or with signs −27%, −49% and −2.7% (mark 20%). That misses.", "1/ε between undoped oxides or their axes, in r²SCAN+rVV10, PBEsol and the LDA: 20 changes are off by 23%, 24% and 26% of their mean size (mark 50%); the sign is right in 20, 20 and 20 of 20 (mark 80%). That passes. Scored again afterwards, with each polar cell's own permittivity: 20 changes are off by 24%, 26% and 26% of their mean size; the sign is right in 20, 19 and 20 of 20.", "1/ε with doping or alloying, in rutile, perovskites and MgO, where Al in rutile has only a sign, in r²SCAN+rVV10, PBEsol and the LDA: 7 changes are off by 132%, 122% and 136% of their mean size (mark 50%); the sign is right in 8, 5 and 7 of 10 (mark 80%). That misses. Scored again afterwards, with each polar cell's own permittivity: 7 changes are off by 62%, 72% and 63% of their mean size; the sign is right in 8, 6 and 7 of 10.", "Anatase's soft mode under strain, with no measurement on strained rutile, in r²SCAN+rVV10, PBEsol and the LDA: 3 changes are off by 113%, 121% and 62% of their mean size (mark 50%); the sign is right in 3, 3 and 3 of 3 (mark 100%). That misses.", "SrTiO₃'s permittivity between ±1 MV/cm at room temperature, from a fit that is probably extrapolated, and which of two directions in rutile a field lowers more, in r²SCAN+rVV10, PBEsol and the LDA: 1 value is off by 39%, 54% and 17%, or with signs 39%, 54% and 17% (mark 30%); the sign is right in 1, 1 and 1 of 1 (mark 100%). That misses.", "Undoped oxides' soft modes at room temperature, in r²SCAN+rVV10, PBEsol and the LDA: 11 values are off by a mean 17%, 27% and 15%, or with signs −14%, −27% and −9% (mark 15%). That misses.", "Lattice constants from rutile to RuO₂, IrO₂ and SnO₂, in r²SCAN+rVV10, PBEsol and the LDA: 6 changes are off by 10%, 17% and 16% of their mean size (mark 20%); the sign is right in 6, 6 and 6 of 6 (mark 100%). That passes.", "Undoped oxides' lattice constants at room temperature, in r²SCAN+rVV10, PBEsol and the LDA: 12 values are off by a mean 0.2%, 0.3% and 1.2%, or with signs −0.2%, −0.3% and −1.2% (mark 0.5%). That passes.", "Undoped oxides' optical permittivity, which for the first method is PBEsol's on its structure, in r²SCAN+rVV10, PBEsol and the LDA: 7 values are off by a mean 15%, 16% and 15%, or with signs 15%, 16% and 15% (mark 10%). That misses.", "Undoped oxides' gaps, mostly optical ones, in HSE06, the dielectric-dependent hybrid, r²SCAN+rVV10, PBEsol and the LDA: 18 values are off by a mean 8%, 6%, 29%, 42% and 40%, or with signs −2.6%, 3.0%, −29%, −42% and −40% (mark 10%); 11 changes are off by 38%, 20%, 38%, 48% and 43% of their mean size (mark 50%); the sign is right in 10, 11, 10, 9 and 10 of 11 (mark 80%). That passes.", "Undoped rutile TiO₂ is much too soft here. Its permittivity in r²SCAN+rVV10 is about 270 along a and 440 along c, against a measured 90 and 167 at room temperature, and 115 and 251 at 4 K (Samara and Peercy). So it probably turns polar too readily with strain or dopants. In PBEsol even the stress-free crystal distorts, by its vibration at (½, ½, ¼), which the real one doesn't.", "A ferroelectric cell's permittivity is that of one frozen domain. So a dopant or strain that makes it more polar can lower it here, and yet raise it at room temperature, by bringing the Curie point nearer. No such permittivity has a check against measurements.", "A finer k-mesh moved a soft mode's force constant by up to 0.1 eV/Å² in rutile, anatase and SrTiO₃, which is about 3% of a permittivity of 100, and 30% of one of 1,000. Equivalent axes can differ by as much. Four cases were repeated whole on finer meshes, which moved their gaps by under 1%.", "In the first 63 repeats in Quantum ESPRESSO, with other potentials, PBEsol's 1/ε differed by a median 3%. Soft crystals differed more: KTaO₃'s permittivity was about 330 here and 2,500 there, and BaO's 109 and 75.", "A doped cell is one arrangement, and not an average over them. So the arrangement, and the cell's shape, can decide the sign of a change, and of a trend with the share.", "The learned potential slightly favours polar forms. Of the first 135 cells that were searched again from another seed, two ended lower, by 1 and 4 meV per formula unit. "], "static_permittivity_normal_to_the_film": {"r²SCAN+rVV10": 67.2, "PBEsol": 77.7, "LDA": 67.0}, "static_permittivity_along_a_b_c": {"r²SCAN+rVV10": [29.4, 29.4, 67.2], "PBEsol": [29.2, 29.2, 77.7], "LDA": [31.3, 31.3, 67.0]}, "mean_static_permittivity": {"r²SCAN+rVV10": 42.0, "PBEsol": 45.3, "LDA": 43.2}, "principal_static_permittivities": {"r²SCAN+rVV10": [28.0, 30.2, 67.8], "PBEsol": [28.2, 29.4, 78.4], "LDA": [27.8, 34.5, 67.4]}, "optical_permittivity_along_a_b_c": {"PBEsol on the r²SCAN+rVV10 structure": [5.57, 5.57, 6.51], "PBEsol": [5.51, 5.51, 6.46], "LDA": [5.63, 5.63, 6.55]}, "normal to the film": {"static_permittivity's_numerical_range": {"r²SCAN+rVV10": [65.6, 68.8], "PBEsol": [75.5, 80.0], "LDA": [65.5, 68.6]}, "permittivity_between_fields_of_±1_MV_per_cm": {"r²SCAN+rVV10": 66.1, "PBEsol": 75.8, "LDA": 66.1}, "polarisation_gained_in_each_field_uC_per_cm2": {"r²SCAN+rVV10": [5.52, 6.01], "PBEsol": [6.2, 7.05], "LDA": [5.56, 5.97]}, "energy_stored_in_each_field_J_per_cm3": {"r²SCAN+rVV10": [2.66, 2.99], "PBEsol": [2.96, 3.52], "LDA": [2.71, 2.99]}}, "soft_mode_along_a_b_c_per_cm": {"r²SCAN+rVV10": [275, 275, 131], "PBEsol": [264, 264, 129], "LDA": [271, 271, 126]}, "its_share_of_the_ions'_permittivity": {"r²SCAN+rVV10": [0.15, 0.15, 0.22], "PBEsol": [0.17, 0.17, 0.41], "LDA": [0.11, 0.11, 0.13]}, "the_cell's_lowest_and_highest_optical_vibration_per_cm": {"PBEsol": [93, 851]}, "gap_eV": {"r²SCAN+rVV10": 2.57, "PBEsol": 2.17, "LDA": 2.14, "HSE06": 3.8, "dielectric-dependent hybrid": 3.78}, "dielectric-dependent_hybrid's_share_of_exact_exchange": 0.17, "space_group": {"r²SCAN+rVV10": "Cm, whose arrangement is itself polar", "PBEsol": "Cm, whose arrangement is itself polar", "LDA": "Cm, whose arrangement is itself polar"}, "a_b_c_A": {"r²SCAN+rVV10": [4.534, 4.534, 2.954], "PBEsol": [4.549, 4.549, 2.948], "LDA": [4.504, 4.504, 2.927]}, "angles_deg": {"r²SCAN+rVV10": [89.6, 89.6, 88.3], "PBEsol": [89.6, 89.6, 88.1], "LDA": [89.6, 89.6, 88.3]}, "volume_per_formula_unit_A3": {"r²SCAN+rVV10": 30.35, "PBEsol": 30.48, "LDA": 29.68}, "mean_polar_shift_of_Ti_along_a_b_c_A": {"r²SCAN+rVV10": [-0.038, -0.038, 0.042], "PBEsol": [-0.043, -0.043, 0.045], "LDA": [-0.033, -0.033, 0.041]}, "polarisation_of_the_ions'_shifts_by_formal_charges_uC_per_cm2": {"r²SCAN+rVV10": 12.4, "PBEsol": 13.7, "LDA": 11.5}, "as_a_film": {"normal_along_a_b_c": [0.0, 0.0, 1.0], "mean_stress_in_the_plane_GPa": {"r²SCAN+rVV10": 0.0, "PBEsol": 0.0, "LDA": 0.0}, "energy_over_the_stress-free_cell_meV_per_formula_unit": {"r²SCAN+rVV10": 0.0, "PBEsol": 0.0, "LDA": 0.0}}, "what_explains_them_in_r²SCAN+rVV10": {"by_element": {"Al": {"mean_bond_A": 1.873, "shortest_bond_A": 1.781, "coordination": 5.4, "largest_shift_A": 0.29, "mean_PBEsol_born_charge_along_a_b_c_e": [3.45, 3.45, 3.51]}, "Ti": {"mean_bond_A": 1.927, "shortest_bond_A": 1.75, "coordination": 5.4, "largest_shift_A": 0.44, "mean_PBEsol_born_charge_along_a_b_c_e": [5.19, 5.19, 6.38]}, "O": {"largest_shift_A": 0.28, "mean_PBEsol_born_charge_along_a_b_c_e": [-2.54, -2.54, -3.02]}}, "framework's_bonds": {"ideal": 45, "lost": 0, "new": 0}, "cations_on_the_sites_beside_each_anion_vacancy": ["Al Ti Ti"], "valence_edge": {"over_the_mean_potential_at_the_oxygen_cores_eV": 122.69, "elements'_shares": {"O": 0.98}}, "conduction_edge": {"over_the_mean_potential_at_the_oxygen_cores_eV": 125.25, "elements'_shares": {"Ti": 0.89, "O": 0.09}}}, "changes": {"from": "rutile TiO₂ with 2 Al for Ti and 1 O vacancy in 8 formula units, in the lowest arrangement found, stress-free", "1000 over the mean static permittivity": {"r²SCAN+rVV10": 0.0, "PBEsol": 0.0, "LDA": 0.0, "methods_agree_on_the_sign": "too close to tell"}, "the gap, in eV": {"r²SCAN+rVV10": 0.0, "PBEsol": 0.0, "LDA": 0.0, "HSE06": 0.0, "dielectric-dependent hybrid": 0.0, "methods_agree_on_the_sign": "too close to tell"}}, "r²SCAN+rVV10_structure": {"cell_A": [[4.602, 4.602, 0.034], [4.466, -4.466, 0.0], [-4.556, -0.09, -5.925]], "fractional_positions": {"Al": "0.3691 0.8675 0.7351; 0.8748 0.3955 0.7910", "Ti": "0.1054 0.6315 0.2630; 0.3232 0.2530 0.5059; 0.5830 0.1016 0.2031; 0.9818 0.9975 0.9949; 0.7376 0.7520 0.5040; 0.4699 0.4954 0.9908", "O": "0.3697 0.1731 0.7386; 0.3697 0.5655 0.7386; 0.0563 0.7527 0.5055; 0.4505 0.7524 0.5049; 0.1340 0.3209 0.2607; 0.1340 0.9398 0.2607; 0.1909 0.4987 0.9975; 0.8811 0.0817 0.7556; 0.8811 0.6739 0.7556; 0.6064 0.2557 0.5114; 0.6283 0.4251 0.2525; 0.2930 0.9894 0.9789; 0.6850 0.9934 0.9868; 0.6283 0.8274 0.2525; 0.8019 0.5062 0.0124"}}, "run_times": ["a search with the learned potential PET-MAD, 2 runs (23 atoms): 82 to 105 s each on 16 vCPUs (AMD EPYC, Intel Xeon).", "a search with the learned potential PET-MAD (23 atoms): 110 s on 32 vCPUs (Intel Xeon).", "PBEsol relaxation in VASP, 10 runs (23 atoms): 115 to 295 s each on 16 vCPUs (AMD EPYC, Intel Xeon).", "PBEsol forces on displaced atoms in VASP, 12 runs (23 atoms): 594 to 1,531 s each on 16 vCPUs (AMD EPYC, Intel Xeon).", "r²SCAN+rVV10 relaxation in VASP, 2 runs (23 atoms): 520 to 969 s each on 16 vCPUs (AMD EPYC).", "PBEsol permittivity and Born charges by perturbation theory in VASP, 3 runs (23 atoms): 570 to 1,410 s each on 16 vCPUs (AMD EPYC, Intel Xeon).", "r²SCAN+rVV10 forces on displaced atoms in VASP, 10 runs (23 atoms): 521 to 839 s each on 16 vCPUs (AMD EPYC).", "r²SCAN+rVV10 relaxation under constant forces in VASP, 2 runs (23 atoms): 874 to 898 s each on 16 vCPUs (AMD EPYC, Intel Xeon).", "r²SCAN+rVV10 levels on a fine mesh in VASP (23 atoms): 288 s on 16 vCPUs (Intel Xeon).", "PBEsol relaxation under constant forces in VASP, 2 runs (23 atoms): 155 to 183 s each on 16 vCPUs (AMD EPYC).", "PBEsol levels on a fine mesh in VASP, 3 runs (23 atoms): 247 to 267 s each on 16 vCPUs (AMD EPYC).", "LDA relaxation in VASP, 2 runs (23 atoms): 183 to 231 s each on 16 vCPUs (AMD EPYC, Intel Xeon).", "LDA forces on displaced atoms in VASP, 4 runs (23 atoms): 158 to 824 s each on 16 vCPUs (AMD EPYC).", "LDA permittivity and Born charges by perturbation theory in VASP (23 atoms): 635 s on 16 vCPUs (AMD EPYC).", "LDA relaxation under constant forces in VASP, 2 runs (23 atoms): 197 to 201 s each on 16 vCPUs (AMD EPYC).", "LDA levels on a fine mesh in VASP (23 atoms): 147 s on 16 vCPUs (AMD EPYC).", "HSE06 single point in VASP, 2 runs (23 atoms): 455 to 1,166 s each on 32 vCPUs (AMD EPYC).", "dielectric-dependent hybrid single point in VASP (23 atoms): 377 s on 32 vCPUs (Intel Xeon)."]}